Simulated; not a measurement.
{"formula": "Cu2MgSnTe4", "space_group": "I-4", "property": "second-order optical susceptibility", "method": {"name": "r²SCAN perturbation theory to third order, for the electrons at low frequency with the ions held, on the structure from r²SCAN+rVV10", "program": "The DFT code, with our own scripts for the figures over directions", "known_error": "The error of these figures isn't known, since our tests against measurement counted no such run."}, "notes": ["The response has local fields but no excitons, and keeps r²SCAN's own gap, which is about 0.2 eV on its k-mesh, though a mesh can miss the band edges.", "Copper's filled 3d levels lie too high in r²SCAN, which often makes the gap far too narrow, so the electrons' response may be several times too large.", "If spin–orbit coupling, which this response leaves out, makes the real gap narrower than r²SCAN's is without it, the electrons' response is probably larger, and if it closes or inverts the gap these values don't hold.", "The remaining notes are on the crystal's structure and ground state.", "The ground state's two gaps alone don't show whether spin–orbit coupling has inverted the bands.", "r²SCAN+rVV10 puts Cu's and Ag's filled d levels too high, so such a compound's gap is typically 0.6 to 1.1 eV too narrow, and can close.", "With spin–orbit coupling a gap in r²SCAN+rVV10 is usually too narrow, unless the bands are inverted, so it needn't be nearer the real one than the gap without."], "caution": "Some of these results are doubtful; see the notes after them.", "values": {"powder_d_pm_per_V": null, "largest_d_with_pump_and_harmonic_polarised_alike_pm_per_V": null}, "structure": {"cell": {"a": 6.178, "c": 12.358}, "sites": [["Cu", "2a", 0, 0, 0], ["Cu", "2c", 0, 0.5, 0.25], ["Mg", "2b", 0, 0, 0.5], ["Sn", "2d", 0, 0.5, 0.75], ["Te", "8g", 0.2196, 0.2509, 0.1233]], "relaxed_in": "r²SCAN+rVV10", "starting_structure": "a calculated one from the Open Quantum Materials Database"}, "ground_state": {"method": "r²SCAN+rVV10", "program": "dft", "energy_above_hull_meV_per_atom": 30, "magnetic_order": "none"}, "notes_on_the_results": {"notes": ["This run failed a check, so its figures are only in these notes, as calculated, and aren't given as values. In r²SCAN+rVV10 the gap is only 0.21 eV, under our limit of 0.3 eV, below which a response of third order may be far off. In r²SCAN+rVV10 the least direct gap is only 0.28 eV, under our limit of 0.7 eV, below which a response of third order depends strongly on the gap, and may not be converged.", "d = χ⁽²⁾/2 in pm/V, with x, y and z along a, b and c: d₁₄ = +506, d₃₁ = −156, and symmetry gives the rest.", "Kurtz and Perry's root mean square over orientations, as for a powder, is 448 pm/V. With the pump and its harmonic polarised alike, d reaches 612 pm/V, at θ = 55° from z and φ = −36° from x.", "The electrons' refractive index at low frequency is 3.672 for light polarised across c and 3.574 along it. Miller's ratio, the powder's d over the cube of the mean susceptibility of 12.2, is 0.244 pm/V. The run bounds its own numerical error at 0.68 pm/V in an entry of d."]}, "run_times": {"this_property": ["r²SCAN DFPT Raman tensors and χ⁽²⁾ with their ground state (8 atoms, 4×4×4 k-mesh, 7×7×7 k-mesh for the density and further k-points of its own for the field's response): 54 min on 16 vCPUs (Intel Xeon)."]}}